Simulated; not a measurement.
{"formula": "La4Ag3O4S4", "space_group": "I-42m", "property": "optical response and colour of a metal", "method": {"name": "r²SCAN", "program": "dft", "known_error": "In our tests on 21 metals, its reflectance near 633 nm missed the measured one by 4 percentage points in the median, but by 19 to 28 in copper, TiN and AuAl₂, and in an earlier test by 38 in VN."}, "notes": ["The spectrum is that of independent particles, without local fields or spin–orbit coupling. The free electrons' damping isn't calculated, but taken as 0.1 eV. The transitions between bands are smeared by 0.1 eV, and their lifetimes, which would smooth peaks and dips, are left out.", "A reflectance is a flat surface's at normal incidence, and the colour is that of its mirror reflection in daylight. They and ε are means over polarisations. The film is free-standing and has that mean ε, and the sunlight is AM1.5G. The sphere is far smaller than the wavelength, and a value for a range is a mean over photon energy.", "r²SCAN puts the filled d bands of Ag too high, so any transitions from them begin too low, in a true metal by some tenths of an eV. r²SCAN misplaces the f levels of La, so the transitions from or to them are unreliable.", "The lowest plasmon is taken as the first energy at which ε₁ rises through zero with an ε₂ under 2, or under 5 if that zero is sharp. The strongest peak of energy loss can lie far higher."], "structure": {"cell": {"a": 5.722, "c": 17.874}, "sites": [["Ag", "2a", 0, 0, 0], ["Ag", "4c", 0, 0.5, 0], ["La", "8i", 0.2488, 0.2488, 0.1806], ["O", "4d", 0, 0.5, 0.25], ["O", "4e", 0, 0, 0.251], ["S", "8i", 0.2495, 0.2495, 0.4083]], "relaxed_in": "r²SCAN", "starting_structure": "a calculated one, made by putting other elements into a structure from the Materials Project or the Crystallography Open Database and relaxing it with the learned potential PET-OMat"}, "values": {"unscreened_plasma_energy_of_free_electrons_eV": 1.35, "least_unscreened_plasma_energy_over_polarisations_eV": 0.68, "polarisation_of_plasmon_and_onset": "across c", "lowest_plasmon_eV": 0.84, "interband_onset_eV": null, "width_of_clear_window_above_plasmon_eV": 1.26, "reflectance_percent": {"450 nm": 19, "550 nm": 17, "633 nm": 16, "650 nm": 16}, "permittivity_at_633_nm": {"ε1": 5.5, "ε2": 0.55}, "interband_ε2": {"0.5 eV": 6.7, "0.75 eV": 1.8, "1 eV": 2.3, "1.25 eV": 1.1, "1.5 eV": 0.58, "2 eV": 0.58, "3 eV": 0.64, "5 eV": 6.3}, "colour_CIELAB": {"L*": 48, "a*": 2, "b*": -4, "C*": 4}, "sunlight_absorbed_by_an_opaque_piece_percent": 81, "daylight_through_a_10_nm_film_percent": 86, "width_of_hyperbolic_range_eV": 0.1, "absorption_of_a_small_sphere_in_water_um2_per_um3": {"400 to 700 nm": 1.7, "700 to 1350 nm": 2.9}, "mean_interband_ε2_from_800_to_2500_nm": 2.1}, "ground_state": {"method": "r²SCAN", "program": "dft", "energy_above_hull_meV_per_atom": 51, "magnetic_order": "none"}, "notes_on_the_results": {"notes": ["The free electrons' plasma energy is 1.35 eV (1.6 across c and 0.7 along c). The plasmon is given for light polarised across c, where the crystal conducts best. With the transitions between bands, the lowest plasmon lies at 0.84 eV, where that polarisation's ε₁ rises through zero and ε₂, with the free electrons' part, is 0.93. By axis, the lowest plasmons are: 0.84 eV across c and none under 8 eV (a zero at 0.39 eV is too damped) along c.", "Up to 8 eV, the mean ε₂ of the transitions between bands has local peaks of 1.0 at 2.2 eV and 6.4 at 4.9 eV. For light polarised across c, the ε₂ of the transitions between bands is already over 1 at 0.3 eV, the lowest energy that is looked at, so no onset is given. But it falls under 1 higher up. Counting only energies below 5 eV, it stays there longest from 0.75 eV, and that stretch ends at 2.10 eV. It stays under 1 from the plasmon up to 2.10 eV, which is a clear window of 1.26 eV.", "Between 0.5 and 5 eV, a small sphere of it in water absorbs with its most prominent peak at 0.72 eV, where its cross-section for each volume is 26 μm² per μm³ and ε is −3.0 + 1.9i for the polarisation that absorbs most. By 5 eV that cross-section has risen further, to 33. The sphere's plasmon needs ε₁ near −3.5 and a small ε₂.", "From 0.68 eV to 0.78 eV the crystal is hyperbolic: ε₁ is negative for one polarisation and positive for another, and in both larger in size than ε₂. The loss matters least at 0.74 eV, where ε is −2.4 + 1.6i across c and 5.2 + 3.6i along c. Its lower end is set by the positive ε₁, and just beyond it ε is 3.6 + 3.9i along c. Its upper end is set by the negative ε₁, and just beyond it ε is −1.1 + 1.2i across c."]}, "run_times": {"this_property": ["r²SCAN single point with independent-particle optics (15 atoms, 243 k-points, 208 bands, k·p interpolation between the k-points): 3.0 min on 4 vCPUs (AMD EPYC)."]}}